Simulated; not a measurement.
{"formula": "Zn4SeS3", "space_group": "P-43m", "property": "barrier to an ion's migration", "of": {"ion": "Zn", "charge": 2, "mechanism": "interstitial", "path": "the easiest"}, "method": {"name": "HSE06 in a supercell, on paths from nudged elastic bands in the learned potential PET-MAD", "program": "The DFT code, with UPET 0.3.1 and ASE 3.30 for the paths", "known_error": "In our tests on 21 barriers of charged defects in insulators, nearly all of them vacancies, HSE06 missed the measured one by 0.16 eV on average and was too low in 17, where r²SCAN missed by 0.13 eV."}, "notes": ["The barrier is the least energy, above the lowest form of one isolated interstitial, at which the hops that were found join into an endless path. The energy to make the interstitial, its binding to other defects, and zero-point motion are left out.", "The supercell has 64 atoms and repeats every 10.9 Å, with the crystal's lattice held. The interstitial is made by adding Zn²⁺, against a uniform background charge, so no polaron goes with it. The lattice is r²SCAN's, and HSE06's own could give another barrier. The potential has no notion of charge, so its own energies may be those of another charge.", "The potential's own values and the hops' lengths come from structures that the learned potential PET-MAD relaxed and DFT didn't. The potential was trained on r²SCAN, and has no notion of charge.", "HSE06 samples the supercell's whole zone with one special k-point.", "Within one search, any second potential only recalculates the energies, with no atom moved, and its figures aren't given here.", "Fixed settings of the search for hops, unless a run says otherwise: BFGS relaxes the defect's forms to 0.015 eV/Å or for 150 steps, whichever comes first. A band starts with 5 to 9 images between its ends, and has springs of 1 eV/Å² and the improved tangent. FIRE moves it to 0.3 eV/Å or for 25 steps, and then, with its top image climbing and looser limits for the others, to 0.04 eV/Å or for 80 steps. A band that passes a resting place is split there. A top image that hasn't settled is then moved on its own, by BFGS. A hop is given up if its ends relax to other places, if over 0.12 eV/Å is left on its top image, or if an atom jumps over 2.2 Å between images. In a larger cell BFGS relaxes each form and saddle to 0.01 eV/Å or for 110 steps, with a saddle kept from moving along its band. Any band still running 120 minutes into the search is stopped, and so is any relaxation at 180 minutes.", "Fixed settings of DFT's correction of a hop: it takes up to 10 quasi-Newton steps, which start from the potential's force constants and move no atom over 0.2 Å. They end once the next is predicted to change the energy by under 0.02 eV, or 0.06 after the last that is allowed, and that change is added. A saddle whose first forces reach 0.15 eV/Å (rms) is also tested by a step off it, if any step is left. HSE06 takes its own such steps after the semilocal functional's, from that one's geometry and force constants wherever it has settled the cell.", "The remaining notes are on the crystal's structure and ground state.", "The gap in r²SCAN is typically 20 to 30% too narrow, by our tests."], "caution": "Some of these results are doubtful; see the notes after them.", "values": {"barrier_eV": 0.56, "path_crosses_the_crystal": "in all three directions", "hops_calculated_in_DFT": [{"between": "form A and form B", "length_Å": 2.36, "direction": "along ⟨111⟩", "saddle_above_the_lowest_form_eV": 0.56}, {"between": "form B and form B", "atoms_move_by_Å": [2.39, 2.37], "saddle_above_the_lowest_form_eV": 0.69}], "energy_above_the_lowest_form_eV": {"form A": 0.0, "form B": 0.47}, "neighbours_of_the_moving_ion": {"at_the_limiting_saddle": "2 S at 2.32 Å and 1 Se at 2.46 Å", "nearest_other_atom_there": "Zn at 2.54 Å", "nearest_S_there_had_they_not_moved": "2.35 Å"}, "by_the_learned_potential_alone": {"barrier_without_size_correction_eV": null, "energies_along_the_limiting_hop_without_size_correction_eV": [0.0, 0.17, 0.41, 0.53, 0.55, 0.46, 0.38], "limiting_hop_bows_by_Å": 0.0}}, "structure": {"cell": {"a": 5.459}, "sites": [["Zn", "4e", 0.2563, 0.2563, 0.2563], ["Se", "1a", 0, 0, 0], ["S", "3c", 0, 0.5, 0.5]], "relaxed_in": "r²SCAN", "starting_structure": "an ordered model of a disordered alloy, made by putting other elements into a structure from the Materials Project or the Crystallography Open Database and relaxing it with the learned potential PET-OMat"}, "ground_state": {"method": "r²SCAN", "program": "dft", "energy_above_hull_meV_per_atom": 8, "magnetic_order": "none"}, "notes_on_the_results": {"notes": ["As the potential relaxes it in this supercell, without DFT, the interstitial can rest in several forms. Form A is at (0.25, 0.25, 0.75), with 3 S at 2.35 Å and 1 Se at 2.42 Å. Form B, which is 0.38 eV higher, is at (0.00, 0.00, 0.50), with 4 S at 2.71 to 2.74 Å, 2 Se at 2.73 Å and 4 Zn at 2.57 Å. Form C, which is 0.63 eV higher, is at (0.50, 0.50, 0.50), with 6 S at 2.74 to 2.83 Å and 4 Zn at 2.48 Å.", "The barrier isn't corrected for the strain between the defect and its periodic copies, which is often worth 0.1 eV. The potential's correction, from a cell of 256 atoms (18.9 Å), wasn't applied, since its energies, on structures that it relaxed and DFT didn't, shift there against each other by up to 0.39 eV, which is more than strain would explain, so the cell's size may matter more than usual.", "For comparison, r²SCAN by the DFT code puts the limiting saddle 0.52 eV above the same form of the interstitial, in the same supercell, where HSE06 has 0.56. The semilocal functional's forces were already small for the interstitial, which it left as the potential had relaxed it.", "On the interstitial as the potential had relaxed it, HSE06 found forces of 0.07 eV/Å (rms), and took 1 step, which moved atoms by up to 0.03 Å. On the saddle as r²SCAN had relaxed it, HSE06 found forces of 0.07 eV/Å (rms), and took 1 step, which moved atoms by up to 0.10 Å.", "The potential's own barrier has no value, since the interstitial's forms shift against each other by 0.22 eV between supercells of 64 and 256 atoms. Taken as they stand, its energies give 0.55 eV in this supercell.", "The search follows a limited number of forms and hops, and can miss a lower path. Of 4 candidate hops, 3 were followed to a saddle."]}, "run_times": {"this_property": ["HSE06 single point, 7 runs: from 7 s (8 atoms, 32 k-points) to 86 s (65 atoms, 1 k-point, charged cell) on 16 vCPUs (AMD EPYC), summing to 6.0 min.", "r²SCAN single point, 9 runs: from 11 s (8 atoms, 32 k-points) to 45 s (65 atoms, 1 k-point, charged cell) on 4 vCPUs, summing to 4.4 min.", "The learned potential PET-MAD, relaxations and nudged elastic bands for an interstitial's hops (65 atoms, at least 3 paths, minima and saddles relaxed again with 257 atoms): 70 s on 16 vCPUs (Intel Xeon).", "The learned potential PET-MAD, finite-difference Hessian to precondition DFT's steps, 4 runs (65 atoms): 38 to 60 s each on 4 vCPUs, summing to 3.4 min.", "Together these used 2.4 vCPU-hours."]}}